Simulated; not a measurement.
{"formula": "Mg2NF", "space_group": "I4_1/amd", "property": "Seebeck coefficient against doping and temperature", "of": {"carriers": "holes"}, "method": {"name": "Boltzmann equation at a constant relaxation time, on HSE06's bands with spin–orbit coupling, as our own script fitted them to its levels and r²SCAN's", "program": "The DFT code and BoltzTraP2 26.3.1"}, "notes": ["BoltzTraP2 interpolated the bands from 157 k-points that symmetry leaves distinct, and misses further points near the edges by about 1 meV.", "Each mass is that of one parabolic band with as many holes and the same conductivity or Seebeck coefficient.", "The values without an axis are for grains of all orientations side by side.", "While one sign of carrier conducts, the coefficient depends on how the relaxation time changes with energy, and not on its length. The second set of values has scattering in proportion to the density of states, which in doped crystals missed measurements by more, nearly always falling short, and sometimes had the wrong sign.", "Doping only moves the Fermi level in the static crystal's bands, which is crude at 10²¹ per cm³. Phonon drag and polarons are left out, and whether the crystal can be so doped or so heated isn't calculated.", "The remaining notes are on the crystal's structure and ground state.", "The gap in r²SCAN is typically 20 to 30% too narrow, by our tests."], "caution": "Some of these results are doubtful; see the notes after them.", "structure": {"origin_choice": 2, "cell": {"a": 4.173, "c": 10.054}, "sites": [["Mg", "8e", 0, 0.25, 0.0874], ["N", "4a", 0, 0.75, 0.125], ["F", "4b", 0, 0.25, 0.375]], "relaxed_in": "r²SCAN", "starting_structure": "a calculated one from the Materials Project"}, "values": {"net_doping_per_cm3": [1e+18, 1e+19, 1e+20, 1e+21], "seebeck_coefficient_microvolt_per_K": {"300 K": [702, 504, 306, 117], "600 K": [766, 568, 369, 174], "900 K": [800, 601, 403, 205]}, "seebeck_coefficient_with_scattering_by_density_of_states_microvolt_per_K": {"300 K": [672, 475, 281, 109], "600 K": [747, 549, 351, 157], "900 K": [778, 579, 381, 182]}, "seebeck_coefficient_by_axis_microvolt_per_K": {"a": {"300 K": [693, 495, 299, 117], "600 K": [769, 571, 373, 180], "900 K": [811, 612, 414, 219]}, "c": {"300 K": [704, 506, 308, 117], "600 K": [765, 567, 368, 171], "900 K": [796, 598, 399, 201]}}, "conductivity_over_relaxation_time_1e18_per_ohm_m_s": {"300 K": [0.017, 0.17, 1.7, 16], "600 K": [0.015, 0.15, 1.5, 15], "900 K": [0.014, 0.14, 1.4, 13]}, "conductivity_over_relaxation_time_by_axis_1e18_per_ohm_m_s": {"a": {"300 K": [0.006, 0.06, 0.59, 5.4], "600 K": [0.0055, 0.055, 0.54, 5.3], "900 K": [0.0051, 0.051, 0.51, 5.0]}, "c": {"300 K": [0.038, 0.38, 3.8, 37], "600 K": [0.035, 0.35, 3.5, 34], "900 K": [0.032, 0.32, 3.2, 30]}}, "fermi_level_below_the_valence_band_top_eV": {"300 K": [-0.15, -0.09, -0.03, 0.06], "600 K": [-0.35, -0.23, -0.11, 0.03], "900 K": [-0.56, -0.39, -0.2, -0.01]}, "conductivity_mass_in_electron_masses": {"300 K": [1.7, 1.7, 1.7, 1.8], "600 K": [1.8, 1.8, 1.8, 1.9], "900 K": [2.0, 2.0, 2.0, 2.1]}, "seebeck_mass_in_electron_masses": {"300 K": [5.0, 5.0, 5.0, 4.4], "600 K": [4.1, 4.1, 4.1, 3.8], "900 K": [3.6, 3.6, 3.6, 3.3]}, "highest_power_factor_over_relaxation_time_1e10_W_per_m_K2_s": {"300 K": 24, "600 K": 45, "900 K": 56}, "doping_at_that_power_factor_per_cm3": {"300 K": 5e+20, "600 K": 1e+21, "900 K": 1e+21}, "seebeck_coefficient_at_that_power_factor_microvolt_per_K": {"300 K": 165, "600 K": 174, "900 K": 205}, "gap_of_these_bands_eV": 3.6}, "ground_state": {"method": "r²SCAN", "program": "dft", "energy_above_hull_meV_per_atom": 4, "magnetic_order": "none"}, "notes_on_the_results": {"notes": ["The bands are r²SCAN's, corrected by a fit to HSE06's own levels at 55 k-points. Near the edges the fit misses a point that is left out of it by about 1 meV, on average.", "The bands have a gap of 3.60 eV, against a gap of 2.91 eV in r²SCAN with spin–orbit coupling.", "Within 0.3 eV of their top, the valence bands have maxima at a point near k = (0.18, 0.18, 0) (4 valleys). Here k is in the reciprocal axes of the conventional cell. Valleys with a barrier of under 15 meV between them count as one.", "The highest power factor is sought among the dopings of 10¹⁷ to 10²¹ per cm³ that give the coefficient the carriers' own sign, and leave the Fermi level within 0.5 eV of the gap. At 600 and 900 K it is still rising at one of those limits."], "on_the_method": {"known_error": "In our only tests with gaps over 1 eV in r²SCAN, on three oxides and TiCoSb, whose gaps reach 2.2 eV, it fell short of all 14 measured coefficients, typically by a third."}}, "run_times": {"this_property": ["r²SCAN+SOC single point with band energies, 2 runs (8 atoms, 128 k-points): 7 s (bands at 60 k-points) and 10 s (bands at 102 k-points) on 16 vCPUs (AMD EPYC).", "r²SCAN+SOC single point with band energies, 3 runs (8 atoms, 128 k-points): from 8 s (bands at 12 k-points) to 9 s (bands at 10 k-points) on 4 vCPUs (AMD EPYC), summing to 26 s.", "Gaussian-process model of a hybrid's correction to the bands, 3 runs: 2 s each on 4 vCPUs (AMD EPYC), summing to 6 s.", "HSE06+SOC single point with band energies, 2 runs (8 atoms, 75 k-points, light settings): 37 s (bands at 24 k-points) and 38 s (bands at 19 k-points) on 16 vCPUs (AMD EPYC).", "BoltzTraP2, band interpolation and Boltzmann transport (8 atoms, 4 bands, 157 irreducible k-points): 8 s on 4 vCPUs (AMD EPYC).", "BoltzTraP2, band interpolation and search for valleys (8 atoms, 4 bands, 157 irreducible k-points): 5 s on 4 vCPUs (AMD EPYC).", "Together these used 28 vCPU-minutes."]}}